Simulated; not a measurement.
{"step": "MoO2(NH2)Br* → MoO2(NH)Br* + H*", "face": "β-Mo₂N(001)", "about": "Part of a network of reactions for the thermal atomic layer deposition of Mo2N on itself. The slab was cut from the crystal at rev-vdW-DF2's lattice (a = 4.244, c = 7.987 Å), and is 10.3 Å thick, with its lowest 67% of atoms held and Mo and N outermost. In rev-vdW-DF2 it had the lowest surface energy of 12 endings with the film's own formula, of 8 low-index faces that aren't polar, each in its smallest cell. In rev-vdW-DF2's tests of this slab with Cl, CO and an adatom, a finer k-mesh than the energies' moved an energy of adsorption by up to 0.03 eV (1.3%), a wider cell (where the site was the same) by 0.01 eV (0.4%), and more held layers by 0.01 eV (0.6%), where the percentages are of those energies' mean size. In rev-vdW-DF2 3.5% of the bulk crystal's phonon modes are imaginary, down to 125i cm⁻¹, so it may distort, though this slab didn't. By that functional's static energies this ending would take up more N wherever the film is stable, so a lone fragment here binds to a face that would probably be partly covered. Vibrations are taken on a rigid slab, so by the reduced mass the stretch of a bond to one of its N, other than H's, can be a quarter or more too low. The film is taken to be this form of the crystal, though it may grow in another, or be amorphous.", "method": "Plane-wave PAW DFT in our DFT code. rev-vdW-DF2 made the structures and vibrations, from starts that learned potentials proposed, and r²SCAN+rVV10, optB88-vdW and RPBE are single points on those structures. optB88-vdW is close kin to rev-vdW-DF2, so their agreement shows little, and RPBE has no dispersion, so it binds large fragments too weakly. A star marks what is adsorbed. Each fragment is alone in its cell on a clean face, where a film that grows is crowded and rough. Energies are electronic, with no zero-point energy unless they say so. The slab is Mo72N36, with its lowest 72 atoms held, in a cell of 1.08 nm² by 25 Å, with a dipole correction. Its k-mesh is 2×2 shifted for structures and 3×3 shifted for energies, which are extrapolated from a Gaussian smearing of 0.2 eV. Each energy had a search for lower electronic states. rev-vdW-DF2's also tested for a magnet, and the other methods have spin only where it found one. Wavenumbers are with the slab held still, so by the reduced mass the stretch of a bond to one of its atoms is too low, by up to about half where that atom is much the lighter. Reactants and products are each at their lowest found, and apart, from runs that aren't among those timed here. Atoms count as bonded within 1.22 times the sum of their covalent radii plus 0.1 Å, and hollows of different stacking aren't told apart.", "search": "The learned potential PET-MAD began 18 scans and 40 guesses with the bonds half made, and refined the lowest, which it also tried at 24 other places. Another learned potential climbed from 32 copies of the lowest tops. DFT tried 2 of the lowest paths, and a lower one may exist. Moves between sites and conformers are taken to be faster than the step. One calculator jumped between all these structures, which is the likely cause of any warning on its trajectory's energy.", "known_errors": ["Against 15 barriers of small molecules on Ru, Rh, Ir and NiAl, derived from measurements (three are those of functionals that match molecular beams, one of them RPBE), the mean absolute error was 0.41 eV (46% of the mean size) in rev-vdW-DF2, 0.50 (55%) in r²SCAN+rVV10, 0.35 (39%) in optB88-vdW and 0.16 (18%) in RPBE. On average rev-vdW-DF2 put the 7 from the gas 0.56 eV (77%) too low, the 5 splittings on the surface 0.29 eV (31%) too low and the 3 recombinations 0.28 eV (22%) too high. In rev-vdW-DF2, 29 differences between them of over 0.2 eV (0.87 on average) were 58% off, and 86% had the right sign. So rev-vdW-DF2 missed our pass mark (0.2 eV and 25%, with differences under 50% off and 85% right in sign). RPBE met it. Trends between faces are barely tested. No measured case had a halogen, a precursor or a large ligand, or was on Mo or a silicide.", "In all 26 whole reactions that were checked against tabulated enthalpies (of metal halides, carbonyls and RuO₄), all four methods put the way from the gaseous precursor to the film too far uphill, by a mean 1.6 to 1.9 eV a molecule (47% to 57% of the mean size). Their spread doesn't show this error, and how it's shared among the steps is unknown.", "A random 162 steps were searched again on PET-MAD alone, about three times as hard and from another seed. In rev-vdW-DF2 its top was over 0.1 eV lower (about 14% of a typical barrier) in 24, and that much higher in 11. Only 10 of the lower ones were converged saddles that lead to the products, and those were at most 0.5 eV lower.", "As a test of the program alone, VASP made r²SCAN+rVV10 single points on the same structures for 1099 steps of smaller fragments without spin. Its barriers differed from our DFT code's by a mean 0.004 eV (0.6% of their mean size), and by at most 0.03."], "outcome": "The top is a saddle that was converged on DFT's forces, with a negative curvature along its mode. DFT relaxations from its two sides gave the structures before and after it. Those could stop at 0.05 eV/Å, so either may be a shelf and no true minimum.", "top_above_the_reactants_eV": {"rev-vdW-DF2": 1.52, "r²SCAN+rVV10": 1.62, "optB88-vdW": 1.56, "RPBE": 1.58, "range": "0.10 eV, 6% of their mean size (0.10 eV without RPBE)"}, "reaction_energy_eV": {"rev-vdW-DF2": 0.42, "r²SCAN+rVV10": 0.44, "optB88-vdW": 0.46, "RPBE": 0.53, "range": "0.11 eV, 24% of their mean size (0.04 eV without RPBE)", "signs": "agree"}, "rates": {"about": "By transition-state theory, at kT/h over the highest in free energy of the top and the two sides, with no tunnelling, diffusion or count of equivalent paths. Where two fragments meet, a constant is per site, and is to be multiplied by both coverages. The adsorbate's atoms vibrate harmonically on a rigid slab, with imaginary modes and those under 50 cm⁻¹ raised to that, which understates the entropy of what is loosely bound.", "°C": [200, 300, 400], "forward": {"rev-vdW-DF2_zero_point_change_to_the_top_eV": -0.21, "rev-vdW-DF2_prefactor_over_the_top_at_300_°C_per_s": "1.1e+13", "log10_rate_constant_per_s": {"rev-vdW-DF2": [-1.1, 1.5, 3.2], "r²SCAN+rVV10": [-2.1, 0.6, 2.5], "optB88-vdW": [-1.4, 1.2, 3.0], "RPBE": [-1.7, 1.0, 2.8], "range": [1.0, 0.9, 0.7], "range_without_RPBE": [1.0, 0.9, 0.7]}}, "backward": {"rev-vdW-DF2_zero_point_change_to_the_top_eV": 0.01, "rev-vdW-DF2_prefactor_over_the_top_at_300_°C_per_s": "8.1e+12", "log10_rate_constant_per_s": {"rev-vdW-DF2": [1.0, 3.1, 4.6], "r²SCAN+rVV10": [0.2, 2.5, 4.0], "optB88-vdW": [1.1, 3.2, 4.7], "RPBE": [1.6, 3.6, 5.0], "range": [1.4, 1.1, 1.0], "range_without_RPBE": [0.9, 0.7, 0.7]}}}, "in_rev-vdW-DF2": {"apart": {"MoO2(NH2)Br*": "Mo to 4 Mo; Br to 1 Mo; N to 1 Mo; O to 1 Mo (×2)", "MoO2(NH)Br*": "Mo to 4 Mo; Br to 1 Mo; N to 1 Mo; O to 1 Mo (×2)", "H*": "H to 4 Mo"}, "along_the_path": {"before": {"eV_against_the_top_on_the_structures_mesh": -1.52, "parting_N3–H5_Å": 1.02, "bonded": "Mo to 4 Mo; Br to 1 Mo; N to 1 Mo; O to 1 Mo (×2)"}, "top": {"eV_against_the_top_on_the_structures_mesh": 0.0, "parting_N3–H5_Å": 1.49, "bonded": "Mo to 4 Mo; Br to 1 Mo; N to 1 Mo; H to 1 Mo; O to 1 Mo (×2)"}, "after": {"eV_against_the_top_on_the_structures_mesh": -1.06, "parting_N3–H5_Å": 2.9, "bonded": "Mo to 4 Mo; Br to 1 Mo; N to 1 Mo; H to 4 Mo; O to 1 Mo (×2)"}}, "at_the_top": {"bonds_to_the_slab_Å": {"Mo1–Mo(s)": [2.67, 2.8, 2.8, 2.94], "Br2–Mo(s)": [2.62], "N3–Mo(s)": [2.09], "H5–Mo(s)": [1.89], "O6–Mo(s)": [1.96], "O7–Mo(s)": [1.95]}, "own_bonds_Å": {"Mo1–Br2": 2.76, "Mo1–N3": 2.01, "N3–H4": 1.02, "Mo1–O6": 1.86, "Mo1–O7": 1.91}, "bader_charge_e": -1.72, "bader_charges_e": {"Mo1": 1.5, "Br2": -0.52, "N3": -1.11, "H4": 0.36, "H5": -0.04, "O6": -0.95, "O7": -0.97}, "work_function_eV": {"clean": 4.15, "with_it": 4.63}, "d_band_centre_of_the_bonded_atoms_when_clean_eV": -0.3, "largest_move_of_a_slab_atom_Å": 0.21, "wavenumbers_cm-1": "1340i 74 79 131 138 163 230 235 270 310 373 393 469 513 599 628 671 680 1001 1329 3389", "structure_Å": "Mo1 0.00 0.00 1.69; Br2 -1.89 1.89 2.36; N3 1.27 1.55 1.90; H4 1.19 2.40 2.45; H5 2.54 1.94 1.22; O6 1.30 -1.32 1.78; O7 -1.51 -1.17 1.78; Mo(s) 1.34 1.58 -0.19; Mo(s) -1.62 -1.34 -0.16; Mo(s) 1.29 -1.39 -0.18; Mo(s) -1.59 1.57 -0.22"}}, "doubts": ["Some of these results are doubtful; see the notes after them."], "notes_on_the_results": {"doubts": ["MoO2(NH)Br* had the program's warning on its electronic state: density in vacuum."]}, "run_times": ["a search for a fragment's poses with the learned potential PET-MAD (115 atoms): 1,446 s on 16 vCPUs (Intel Xeon).", "a search for a step's saddles with the learned potential PET-MAD (115 atoms): 753 s on 16 vCPUs (Intel Xeon).", "rev-vdW-DF2 search for a saddle and its ends in our DFT code, with the learned potential PET-MAD choosing the steps (115 atoms): 1,095 s on 16 vCPUs (AMD EPYC).", "rev-vdW-DF2 relaxation of a slab in our DFT code (108 atoms): 56 s on 16 vCPUs (AMD EPYC).", "rev-vdW-DF2 single point on a slab in our DFT code, with a search for lower electronic states, 3 runs (108 to 115 atoms): 35 to 900 s each on 16 vCPUs (AMD EPYC, Intel Xeon).", "r²SCAN+rVV10 single point on a slab in our DFT code, with a search for lower electronic states, 2 runs (108 to 115 atoms): 332 to 359 s each on 16 vCPUs (Intel Xeon).", "optB88-vdW single point on a slab in our DFT code, with a search for lower electronic states, 2 runs (108 to 115 atoms): 77 to 247 s each on 16 vCPUs (AMD EPYC, Intel Xeon).", "RPBE single point on a slab in our DFT code, with a search for lower electronic states, 2 runs (108 to 115 atoms): 180 to 204 s each on 16 vCPUs (Intel Xeon).", "searches for saddles and their ends with a learned potential, and not DFT (115 atoms): 18 s on one shared H100.", "rev-vdW-DF2 force constants of an adsorbate by finite differences in our DFT code, 2 runs (115 atoms): 589 to 969 s each on 16 vCPUs (Intel Xeon)."]}